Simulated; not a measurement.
{"formula": "Ti8V2Ir", "space_group": "C2/m", "property": "electric field gradients and quadrupole couplings", "method": {"name": "r²SCAN", "program": "dft", "known_error": "These runs use the DFT code's usual PAW data, as the ground state did."}, "notes": ["The gradients are for atoms at rest. Vzz is the tensor's principal value of largest size. A coupling is the size of eQVzz/h, for the isotope's tabulated quadrupole moment Q (Stone, IAEA, INDC(NDS)-0833, 2021). A site's number counts its element's sites in the structure's order.", "Spin–orbit coupling is left out, which can move the gradients at and beside Ir. In our tests it moved some heavy elements' by next to nothing, and Bi's in Bi₂Se₃ by over half.", "The gradients are those of the magnetic state, whose order, uneven filling of the orbitals or slight distortion can give a site a gradient or an asymmetry that the structure's symmetry forbids. Where it makes a site's atoms differ, the largest is given. An NQR line leaves out the hyperfine field of that order, which would split it.", "The remaining notes are on the crystal's structure and ground state.", "r²SCAN can give a metal moments that are too large, or that the real one lacks, and can choose the wrong order."], "caution": "Some of these results are doubtful; see the notes after them.", "structure": {"cell": {"a": 15.012, "b": 4.458, "c": 5.336, "beta": 90.86}, "sites": [["Ti", "4i", 0.0859, 0, 0.4263], ["Ti", "4i", 0.1763, 0, 0.9067], ["Ti", "4i", 0.3548, 0, 0.7864], ["Ti", "4i", 0.4551, 0, 0.2657], ["V", "4i", 0.2695, 0, 0.3518], ["Ir", "2a", 0, 0, 0]], "relaxed_in": "r²SCAN", "starting_structure": "a calculated one from the Alexandria database"}, "values": {"sites": {"Ti1": {"Vzz_1e21_V_per_m2": -2.13, "asymmetry": 0.37, "isotope": "49Ti", "quadrupole_coupling_size_MHz": 12.7, "highest_NQR_line_MHz": 2.69}, "Ti2": {"Vzz_1e21_V_per_m2": -1.51, "asymmetry": 0.3, "isotope": "49Ti", "quadrupole_coupling_size_MHz": 9.02, "highest_NQR_line_MHz": 1.92}, "Ti3": {"Vzz_1e21_V_per_m2": -1.23, "asymmetry": 0.02, "isotope": "49Ti", "quadrupole_coupling_size_MHz": 7.35, "highest_NQR_line_MHz": 1.58}, "Ti4": {"Vzz_1e21_V_per_m2": -0.78, "asymmetry": 0.35, "isotope": "49Ti", "quadrupole_coupling_size_MHz": 4.67, "highest_NQR_line_MHz": 0.988}, "V": {"Vzz_1e21_V_per_m2": 1.46, "asymmetry": 0.46, "isotope": "51V", "quadrupole_coupling_size_MHz": 1.84, "highest_NQR_line_MHz": 0.386}, "Ir": {"Vzz_1e21_V_per_m2": 2.56, "asymmetry": 0.01, "Vzz_axis": "towards a neighbouring Ti", "isotope": "191Ir", "quadrupole_coupling_size_MHz": 50.5, "highest_NQR_line_MHz": 25.3}}}, "ground_state": {"method": "r²SCAN", "program": "dft", "energy_above_hull_meV_per_atom": 13, "magnetic_order": "antiferromagnetic"}, "notes_on_the_results": {"notes": ["By Löwdin's projections in the DFT code, Ir's d orbitals hold 7.99 electrons, and dxy + dx²−y² − (dxz + dyz)/2 − dz² is +0.04, with z along the axis of Vzz. These counts move charge from anions to cations, so they compare only between sites with like neighbours, and to about 0.03 electron. A positive imbalance makes Vzz more positive, but uneven p orbitals, which aren't counted, often outweigh it.", "The gradient at Ir is less sure than the known error says.", "At Ti1, Ti2, Ti3, Ti4 and V, a coarser mesh of k-points may change the gradient by up to a quarter, or by 0.04 × 10²¹ V/m² where it is small."]}, "run_times": {"this_property": ["r²SCAN single point with electric field gradients (22 atoms, 576 k-points, spin-polarised): 6.1 min on 16 vCPUs (Intel Xeon).", "r²SCAN single point with electric field gradients on a coarser k-mesh as a check (22 atoms, 288 k-points, spin-polarised): 3.4 min on 16 vCPUs (Intel Xeon).", "r²SCAN single point (22 atoms, 288 k-points, spin-polarised): 1.7 min on 16 vCPUs (AMD EPYC).", "Together these used 3.0 vCPU-hours."]}}